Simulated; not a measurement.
{"material": "amorphous SiO₂/largely crystalline HfO₂ with an oxide layer of 50% Nb and 50% Zr", "family": "dipole layers between amorphous silica and largely crystalline hafnia", "design": {"dopant": "Nb", "codopant": "Zr", "share": 50}, "added_cations_1e14_per_cm2": {"Nb": 3.63, "Zr": 3.63}, "method": "Learned potentials made this structure. NEP89 quenched the two films, and PET-MAD relaxed them, and then, with every mass set to 25 u, melted the middle of the stack at 5000 K, held it at 3200 K for 4.5 ps, cooled it to 1400 K in 9 ps and then to 100 K, and relaxed it. r²SCAN at 500 eV (PAW, Γ point, dipole correction) then relaxed it for up to 12 steps, towards 0.12 eV/Å. Atoms tagged 0 stayed where the potentials put them, and those tagged 2 moved as one body. The undoped stacks' and crystalline oxides' values were calculated beforehand in the DFT code, with the same PAW files. A threshold shift is the vacuum step of a blank, which is the same stack with a layer of HfO₂, less this stack's.", "check_against_measurements": "This method missed its check: for six elements, differences between mean shifts were 0.32 V off, where 0.25 was allowed and predicting no change gives 0.44. That supports a large change's direction, and not its size. The other quantities are unchecked. No measured shift was compared for Nb. No measured shift was compared for Zr.", "limits": "There is no silicon channel, gate metal or fixed charge, and the layer was put at the interface by hand. The potentials have no explicit long-range electrostatics. PET-MAD's energies favour large dipoles more than r²SCAN's do, so it probably exaggerates differences between layers. The slab's free faces can set its gap. The melt's height is fixed by an assumed volume for each oxide, which the added thickness mostly repeats.", "note": "This is one small glass. Its step scatters from glass to glass by 0.6 to 1.2 V, depending on the layer, so only the mean of many is a prediction. A state's shares are as the DFT code divides it among the atoms, and another division would give other shares.", "zero_of_the_shifts": "The blank only adds HfO₂ to HfO₂, which should shift nothing, yet its vacuum step lies 0.26 ± 0.05 V from that of the stack with no layer, for an unknown cause. So the zero of these shifts is unsure by about that much, and those from the blank were mostly more negative than the measured ones. This layer's mean shift is negative from the blank and positive from the stack with no layer, so the calculation doesn't show which way it moves a threshold.", "threshold_shift_of_all_cells_V": {"mean": -0.132, "standard_error": 0.067, "cells": 126, "mean_from_the_stack_with_no_layer": 0.133}, "r2SCAN": {"vacuum_step_hafnia_less_silica_eV": -1.758, "slab_gap_eV": 3.453, "highest_filled_state_shares": {"O": 0.96, "Si": 0.01, "Hf": 0.02, "Nb": 0.01, "Zr": 0.01}, "lowest_empty_state_shares": {"O": 0.32, "Si": 0.0, "Hf": 0.03, "Nb": 0.6, "Zr": 0.05}, "threshold_shift_V": -0.166, "largest_force_left_eV_per_angstrom": 0.08, "dopants": {"Nb": {"effective_coordination_number": 4.55, "oxygen_bond_angstrom": 1.91, "share_of_its_oxygens_on_Si": 0.22, "share_of_its_oxygens_on_Hf": 0.61}, "Zr": {"effective_coordination_number": 5.31, "oxygen_bond_angstrom": 2.079, "share_of_its_oxygens_on_Si": 0.25, "share_of_its_oxygens_on_Hf": 0.7}}, "Si_O_Si_bridges": 43, "oxygens_on_one_Si": 10, "O_O_bonds": 0}, "structure_from_the_learned_potentials": {"cell_angstrom": [10.5, 10.5, 30.0], "elements": "O O O O O Si O Si O O O O Si O Si O Si O Si O O O O Si O Si Si Si O Si O O O Si O Si Si O Si Si O O Si O O Si O Si O O O O O O O Si Si O O O O Si O O O O O O Si O O Si O O O O Hf O Hf Hf Hf Hf O O O O O O O Hf O O O O O O Hf O Hf Hf O O O O O O Hf O O O O Hf O Hf O O O Hf O Hf O O O O Hf O O O O O Hf Hf Hf O O Hf Hf O O Hf O Hf Hf Hf Nb Zr O O O O O O Nb O O O O Nb Zr O O O Zr Zr O O O Nb O O", "tags": "11101000101010011001111111101001000111111101001000110011101000000100001011211122222121222121112122121111212211212121222222112212221211111211211211111111111111111111111111", "positions_angstrom": [[2.63, 2.822, 11.649], [2.236, 7.764, 10.138], [6.414, 7.827, 11.791], [7.817, 4.798, 8.236], [0.623, 4.58, 12.137], [1.522, 1.25, 6.485], [5.402, 3.393, 7.979], [4.64, 0.647, 6.616], [8.027, 6.94, 16.395], [2.52, 8.545, 5.665], [4.198, 4.182, 10.068], [1.077, 5.396, 6.966], [4.742, 0.181, 9.692], [9.558, 6.74, 8.197], [8.636, 4.002, 7.08], [9.477, 0.942, 9.516], [2.782, 7.978, 13.818], [3.071, 0.876, 6.371], [10.462, 2.067, 8.838], [4.362, 7.85, 13.519], [2.063, 8.75, 12.59], [7.441, 6.945, 9.644], [4.757, 1.518, 10.662], [9.961, 5.656, 11.791], [9.147, 0.351, 12.185], [1.201, 8.27, 11.3], [5.862, 8.33, 13.194], [1.106, 8.886, 6.382], [8.576, 5.678, 12.615], [4.436, 5.568, 5.984], [0.708, 10.421, 5.922], [0.56, 2.866, 10.108], [4.964, 9.688, 5.982], [10.241, 6.297, 6.778], [1.336, 2.779, 5.879], [9.874, 1.125, 13.41], [4.165, 2.972, 11.195], [8.314, 9.238, 10.381], [5.867, 0.276, 14.691], [9.466, 10.302, 10.685], [4.913, 3.492, 12.544], [9.473, 5.168, 10.314], [2.011, 4.146, 6.512], [0.408, 9.562, 10.729], [1.316, 8.785, 8.009], [4.153, 4.334, 8.464], [0.451, 2.089, 12.719], [5.995, 3.208, 6.454], [0.04, 7.7, 6.0], [4.352, 5.691, 7.605], [0.136, 7.128, 11.704], [7.174, 10.219, 15.534], [7.597, 3.036, 6.349], [9.241, 5.176, 6.11], [3.216, 10.098, 9.69], [1.05, 3.102, 11.628], [6.98, 8.346, 10.361], [9.753, 3.099, 7.821], [6.875, 7.682, 14.316], [5.626, 4.54, 5.59], [3.855, 8.33, 7.904], [4.02, 8.399, 6.274], [4.667, 7.1, 5.538], [5.421, 1.825, 5.85], [1.115, 1.322, 8.03], [5.798, 9.442, 9.941], [2.792, 3.655, 7.865], [5.012, 0.698, 8.2], [2.661, 8.774, 8.926], [3.067, 4.83, 5.47], [6.166, 1.853, 14.573], [8.626, 5.834, 9.165], [10.217, 5.918, 17.283], [0.352, 10.38, 18.816], [2.34, 1.992, 24.529], [2.381, 8.109, 20.791], [4.104, 9.346, 20.353], [7.802, 6.027, 18.887], [7.59, 8.39, 24.102], [2.338, 5.804, 23.007], [0.59, 8.391, 24.105], [0.59, 3.14, 24.104], [7.59, 6.917, 22.714], [2.146, 0.267, 17.081], [0.589, 9.642, 22.52], [0.571, 7.509, 19.13], [0.59, 1.668, 22.714], [5.841, 7.245, 24.528], [0.59, 4.392, 22.522], [7.62, 4.763, 20.305], [9.338, 9.684, 24.475], [1.296, 4.661, 18.703], [2.409, 5.316, 20.816], [4.24, 0.191, 18.593], [9.339, 1.992, 24.528], [0.106, 0.204, 14.529], [4.09, 8.39, 24.105], [7.589, 1.667, 22.714], [5.704, 1.602, 19.04], [5.839, 5.804, 23.006], [1.622, 4.5, 15.898], [9.415, 0.336, 20.907], [5.797, 5.609, 20.922], [4.653, 5.54, 15.391], [2.339, 7.243, 24.53], [7.051, 4.217, 14.919], [5.838, 0.554, 23.004], [9.339, 7.243, 24.529], [5.656, 0.445, 20.847], [5.854, 8.432, 20.324], [4.087, 4.39, 22.523], [9.135, 7.333, 18.327], [7.589, 9.641, 22.518], [2.384, 6.742, 19.194], [4.088, 9.64, 22.521], [7.562, 0.776, 19.219], [2.337, 9.685, 24.478], [2.339, 0.555, 23.005], [0.59, 6.918, 22.715], [9.34, 0.555, 23.003], [5.839, 1.994, 24.529], [5.839, 4.436, 24.48], [9.098, 8.356, 20.238], [6.133, 3.33, 19.956], [7.589, 3.139, 24.105], [4.09, 1.668, 22.715], [2.414, 6.621, 17.058], [4.089, 6.916, 22.718], [7.587, 4.391, 22.521], [2.336, 4.434, 24.481], [9.505, 1.455, 19.18], [9.34, 5.804, 23.005], [7.458, 9.551, 20.361], [0.622, 2.259, 17.654], [3.725, 2.606, 19.449], [0.536, 9.153, 20.458], [4.327, 4.346, 20.373], [9.339, 4.433, 24.478], [2.339, 0.174, 20.668], [3.598, 9.38, 16.838], [5.84, 9.685, 24.477], [0.442, 4.198, 20.456], [8.061, 5.923, 14.502], [4.09, 3.139, 24.105], [3.512, 4.979, 16.674], [0.874, 6.94, 15.698], [4.032, 5.276, 18.55], [4.561, 0.046, 15.56], [9.012, 3.653, 16.512], [0.832, 2.286, 20.156], [6.49, 2.216, 17.235], [2.071, 6.572, 14.088], [6.988, 8.486, 16.409], [3.482, 8.34, 18.62], [8.786, 1.953, 14.281], [9.111, 3.417, 19.565], [7.692, 8.88, 18.113], [0.288, 4.105, 17.101], [0.23, 10.476, 16.487], [3.917, 3.236, 16.094], [5.865, 9.96, 13.293], [5.259, 8.125, 16.657], [5.18, 3.662, 14.491], [2.226, 1.303, 18.954], [9.958, 6.015, 14.725], [10.302, 8.535, 16.606], [2.411, 8.712, 15.27], [7.879, 2.268, 15.951], [9.016, 1.056, 17.008], [9.45, 5.513, 20.951]]}, "structure_after_r2SCAN": {"cell_angstrom": [10.5, 10.5, 30.0], "elements": "O O O O O Si O Si O O O O Si O Si O Si O Si O O O O Si O Si Si Si O Si O O O Si O Si Si O Si Si O O Si O O Si O Si O O O O O O O Si Si O O O O Si O O O O O O Si O O Si O O O O Hf O Hf Hf Hf Hf O O O O O O O Hf O O O O O O Hf O Hf Hf O O O O O O Hf O O O O Hf O Hf O O O Hf O Hf O O O O Hf O O O O O Hf Hf Hf O O Hf Hf O O Hf O Hf Hf Hf Nb Zr O O O O O O Nb O O O O Nb Zr O O O Zr Zr O O O Nb O O", "tags": "11101000101010011001111111101001000111111101001000110011101000000100001011211122222121222121112122121111212211212121222222112212221211111211211211111111111111111111111111", "positions_angstrom": [[2.712, 2.823, 11.654], [2.283, 7.721, 10.114], [6.554, 7.795, 11.787], [7.817, 4.798, 8.236], [0.653, 4.505, 12.129], [1.522, 1.25, 6.485], [5.402, 3.393, 7.979], [4.64, 0.647, 6.616], [8.297, 6.816, 16.4], [2.52, 8.545, 5.665], [4.234, 4.178, 10.069], [1.077, 5.396, 6.966], [4.768, 0.162, 9.688], [9.558, 6.74, 8.197], [8.636, 4.002, 7.08], [9.528, 0.933, 9.571], [2.963, 7.905, 13.797], [3.071, 0.876, 6.371], [10.462, 2.067, 8.838], [4.55, 7.848, 13.536], [2.189, 8.649, 12.583], [7.441, 6.936, 9.61], [4.804, 1.494, 10.656], [10.023, 5.604, 11.769], [9.236, 0.209, 12.219], [1.282, 8.206, 11.308], [6.072, 8.268, 13.22], [1.106, 8.886, 6.382], [8.656, 5.629, 12.622], [4.436, 5.568, 5.984], [0.708, 10.421, 5.922], [0.626, 2.87, 10.074], [4.964, 9.688, 5.982], [10.241, 6.297, 6.778], [1.336, 2.779, 5.879], [10.05, 0.983, 13.386], [4.241, 2.955, 11.18], [8.381, 9.207, 10.317], [6.126, 0.176, 14.725], [9.54, 10.242, 10.688], [5.062, 3.43, 12.509], [9.498, 5.163, 10.294], [2.011, 4.146, 6.512], [0.486, 9.504, 10.744], [1.316, 8.785, 8.009], [4.153, 4.334, 8.464], [0.559, 1.969, 12.636], [5.995, 3.208, 6.454], [0.04, 7.7, 6.0], [4.352, 5.691, 7.605], [0.217, 7.069, 11.722], [7.435, 10.143, 15.58], [7.597, 3.036, 6.349], [9.241, 5.176, 6.11], [3.238, 10.082, 9.702], [1.126, 3.053, 11.594], [7.029, 8.34, 10.339], [9.753, 3.099, 7.821], [7.086, 7.596, 14.33], [5.626, 4.54, 5.59], [3.855, 8.33, 7.904], [4.02, 8.399, 6.274], [4.667, 7.1, 5.538], [5.421, 1.825, 5.85], [1.115, 1.322, 8.03], [5.834, 9.43, 9.951], [2.792, 3.655, 7.865], [5.012, 0.698, 8.2], [2.661, 8.774, 8.926], [3.067, 4.83, 5.47], [6.4, 1.754, 14.605], [8.626, 5.834, 9.165], [10.515, 5.764, 17.26], [0.683, 10.213, 18.778], [2.682, 1.755, 24.512], [2.708, 7.903, 20.78], [4.431, 9.142, 20.332], [8.14, 5.828, 18.862], [7.931, 8.152, 24.085], [2.68, 5.566, 22.99], [0.931, 8.154, 24.087], [0.932, 2.902, 24.087], [7.932, 6.679, 22.697], [2.453, 0.128, 17.062], [0.93, 9.404, 22.502], [0.894, 7.371, 19.085], [0.932, 1.431, 22.697], [6.182, 7.008, 24.511], [0.932, 4.154, 22.504], [7.958, 4.57, 20.284], [9.679, 9.446, 24.458], [1.591, 4.519, 18.687], [2.735, 5.114, 20.804], [4.554, -0.0, 18.573], [9.68, 1.755, 24.511], [0.33, 0.07, 14.48], [4.432, 8.152, 24.088], [7.93, 1.43, 22.697], [6.022, 1.411, 19.056], [6.18, 5.566, 22.989], [1.908, 4.381, 15.885], [9.766, 0.133, 20.885], [6.138, 5.406, 20.902], [4.926, 5.441, 15.333], [2.681, 7.006, 24.513], [7.318, 4.086, 14.939], [6.18, 0.317, 22.986], [9.681, 7.006, 24.512], [5.986, 0.234, 20.833], [6.181, 8.238, 20.302], [4.429, 4.152, 22.506], [9.441, 7.172, 18.319], [7.93, 9.403, 22.501], [2.682, 6.564, 19.177], [4.429, 9.402, 22.504], [7.894, 0.615, 19.232], [2.678, 9.447, 24.461], [2.68, 0.317, 22.988], [0.931, 6.68, 22.698], [9.681, 0.318, 22.986], [6.181, 1.756, 24.512], [6.18, 4.198, 24.463], [9.427, 8.167, 20.23], [6.463, 3.14, 19.95], [7.931, 2.902, 24.087], [4.431, 1.43, 22.698], [2.709, 6.49, 17.022], [4.431, 6.679, 22.701], [7.929, 4.153, 22.504], [2.678, 4.197, 24.464], [9.832, 1.275, 19.157], [9.681, 5.567, 22.988], [7.786, 9.359, 20.336], [0.959, 2.118, 17.646], [4.056, 2.425, 19.434], [0.866, 8.982, 20.429], [4.662, 4.167, 20.342], [9.68, 4.196, 24.46], [2.667, -0.022, 20.657], [3.87, 9.207, 16.826], [6.181, 9.448, 24.46], [0.784, 3.996, 20.444], [8.273, 5.819, 14.533], [4.431, 2.902, 24.088], [3.812, 4.876, 16.642], [1.117, 6.778, 15.674], [4.336, 5.113, 18.527], [4.811, -0.11, 15.563], [9.297, 3.502, 16.533], [1.164, 2.094, 20.143], [6.779, 2.032, 17.255], [2.318, 6.465, 14.063], [7.284, 8.378, 16.424], [3.782, 8.161, 18.605], [8.994, 1.808, 14.294], [9.448, 3.229, 19.543], [7.992, 8.736, 18.137], [0.584, 3.944, 17.092], [0.546, 10.314, 16.434], [4.206, 3.134, 16.049], [6.142, 9.893, 13.317], [5.564, 7.998, 16.682], [5.443, 3.554, 14.442], [2.554, 1.12, 18.938], [10.177, 5.89, 14.696], [10.548, 8.39, 16.584], [2.594, 8.616, 15.266], [8.154, 2.125, 15.973], [9.347, 0.901, 16.985], [9.789, 5.307, 20.934]]}, "run_times": ["melt and quench of 2 cells with the learned potential PET-MAD, 64 runs (170 atoms): 2,002 to 7,638 s each on 4 vCPUs (AMD EPYC, Intel Xeon).", "r²SCAN relaxation, 128 runs (170 atoms): 120 to 1,322 s each on 16 vCPUs (AMD EPYC, Intel Xeon).", "HSE06 single point, 4 runs (170 atoms): 693 to 792 s each on 16 vCPUs (AMD EPYC)."]}